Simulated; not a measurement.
{"formula": "LaBiO3", "space_group": "R3c", "property": "shifts of the vibrations at Γ with pressure", "method": {"name": "harmonic modes at Γ, from force constants by perturbation theory in r²SCAN, in cells with 2% less and more volume, with the shape and atoms relaxed", "program": "The DFT code, with our own scripts for the modes and their slopes", "known_error": "In our tests on 14 insulators without moments, half of 62 measured slopes, all under 10 cm⁻¹ per GPa, were met within 0.4, and nine in ten within 1.1."}, "notes": ["A Grüneisen parameter is −d ln ν/d ln V, and a slope is that times the frequency over the bulk modulus, both at zero pressure and 0 K.", "In our tests, two codes' Grüneisen parameters differed by up to 0.15 for lines above 170 cm⁻¹, and mostly by up to 0.4 for those from 90 to 150, and none under 90 was compared. For a line near 90 cm⁻¹ that pressure softens fast, they were −5.9 and −4.4.", "Polar modes are taken at their transverse frequencies.", "The vibrations are calculated without spin–orbit coupling, which can shift them with such heavy atoms.", "The remaining notes are on the crystal's structure and ground state.", "With spin–orbit coupling a gap in r²SCAN is usually too narrow, so it needn't be nearer the real one than the gap without."], "values": {"highest_mode_slope_cm-1_per_GPa": -3.0, "highest_mode_gruneisen_parameter": -0.22, "least_gruneisen_parameter_of_modes_from_50_cm-1": -0.8, "modes": [{"frequency_cm-1": 85, "symmetry": "E", "allowed_in": "Raman and infrared", "gruneisen_parameter": 2.2, "slope_cm-1_per_GPa": 4.7, "kinetic_energy_and_motion": "Bi 78%, La 18%"}, {"frequency_cm-1": 97, "symmetry": "A2", "allowed_in": "neither Raman nor infrared", "gruneisen_parameter": 1.6, "slope_cm-1_per_GPa": 3.9, "kinetic_energy_and_motion": "Bi 58%, La 40%"}, {"frequency_cm-1": 125, "symmetry": "E", "allowed_in": "Raman and infrared", "gruneisen_parameter": 0.4, "slope_cm-1_per_GPa": 1.2, "kinetic_energy_and_motion": "La 52%, Bi 44%"}, {"frequency_cm-1": 148, "symmetry": "A1", "allowed_in": "Raman and infrared", "gruneisen_parameter": 0.3, "slope_cm-1_per_GPa": 1.2, "kinetic_energy_and_motion": "La 61%, Bi 38%"}, {"frequency_cm-1": 159, "symmetry": "E", "allowed_in": "Raman and infrared", "gruneisen_parameter": 0.7, "slope_cm-1_per_GPa": 2.9, "kinetic_energy_and_motion": "La 74%, Bi 18%"}, {"frequency_cm-1": 174, "symmetry": "A2", "allowed_in": "neither Raman nor infrared", "gruneisen_parameter": -0.11, "slope_cm-1_per_GPa": -0.5, "kinetic_energy_and_motion": "La 56%, Bi 34%"}, {"frequency_cm-1": 213, "symmetry": "A1", "allowed_in": "Raman and infrared", "gruneisen_parameter": 1.44, "slope_cm-1_per_GPa": 7.8, "kinetic_energy_and_motion": "O 97%; stretches Bi–O"}, {"frequency_cm-1": 214, "symmetry": "E", "allowed_in": "Raman and infrared", "gruneisen_parameter": -0.04, "slope_cm-1_per_GPa": -0.2, "kinetic_energy_and_motion": "O 91%"}, {"frequency_cm-1": 216, "symmetry": "A2", "allowed_in": "neither Raman nor infrared", "gruneisen_parameter": 1.07, "slope_cm-1_per_GPa": 5.9, "kinetic_energy_and_motion": "O 91%"}, {"frequency_cm-1": 257, "symmetry": "E", "allowed_in": "Raman and infrared", "gruneisen_parameter": -0.13, "slope_cm-1_per_GPa": -0.8, "kinetic_energy_and_motion": "O 96%"}, {"frequency_cm-1": 268, "symmetry": "E", "allowed_in": "Raman and infrared", "gruneisen_parameter": -0.18, "slope_cm-1_per_GPa": -1.2, "kinetic_energy_and_motion": "O 90%; stretches Bi–O"}, {"frequency_cm-1": 287, "symmetry": "A1", "allowed_in": "Raman and infrared", "gruneisen_parameter": 0.04, "slope_cm-1_per_GPa": 0.3, "kinetic_energy_and_motion": "O 91%"}, {"frequency_cm-1": 338, "symmetry": "E", "allowed_in": "Raman and infrared", "gruneisen_parameter": -0.14, "slope_cm-1_per_GPa": -1.2, "kinetic_energy_and_motion": "O 98%; stretches Bi–O"}, {"frequency_cm-1": 377, "symmetry": "E", "allowed_in": "Raman and infrared", "gruneisen_parameter": 0.53, "slope_cm-1_per_GPa": 5.0, "kinetic_energy_and_motion": "O 99%"}, {"frequency_cm-1": 403, "symmetry": "E", "allowed_in": "Raman and infrared", "gruneisen_parameter": 0.07, "slope_cm-1_per_GPa": 0.7, "kinetic_energy_and_motion": "O 97%; stretches Bi–O"}, {"frequency_cm-1": 439, "symmetry": "A1", "allowed_in": "Raman and infrared", "gruneisen_parameter": -0.8, "slope_cm-1_per_GPa": -8.9, "kinetic_energy_and_motion": "O 99%; stretches Bi–O"}, {"frequency_cm-1": 487, "symmetry": "A2", "allowed_in": "neither Raman nor infrared", "gruneisen_parameter": 0.47, "slope_cm-1_per_GPa": 5.8, "kinetic_energy_and_motion": "O 97%; stretches Bi–O"}, {"frequency_cm-1": 546, "symmetry": "A2", "allowed_in": "neither Raman nor infrared", "gruneisen_parameter": -0.22, "slope_cm-1_per_GPa": -3.0, "kinetic_energy_and_motion": "O 99%; stretches Bi–O"}], "bulk_modulus_GPa": 39, "percent_change_of_axes_for_1_percent_of_volume": {"a": 0.15, "c": 0.7}}, "structure": {"cell": {"a": 6.343, "c": 14.748}, "sites": [["La", "6a", 0, 0, 0], ["Bi", "6a", 0, 0, 0.2247], ["O", "18b", 0.0137, 0.27, 0.1279]], "relaxed_in": "r²SCAN", "starting_structure": "a calculated one from the Materials Project"}, "ground_state": {"method": "r²SCAN", "program": "dft", "energy_above_hull_meV_per_atom": 83, "magnetic_order": "none"}, "notes_on_the_results": {"notes": ["A separate calculation of its harmonic spectrum, by frozen waves, found no imaginary mode at its own wavevectors.", "The remaining notes are on the crystal's structure and ground state.", "Without spin–orbit coupling, a wide gap in r²SCAN of an oxide of Bi is typically within about 10% of the measured edge of absorption."]}, "run_times": {"this_property": ["r²SCAN relaxation in a fixed cell, 5 runs (10 atoms, 6×6×6 k-mesh): from 6 s (1 step) to 16 s (5 steps) on 16 vCPUs (AMD EPYC), summing to 62 s.", "r²SCAN DFPT Γ-point phonons with their ground state, 3 runs (10 atoms, 4×4×4 k-mesh): 18 to 19 s each on 16 vCPUs (AMD EPYC), summing to 56 s.", "Together these used 31 vCPU-minutes."]}}